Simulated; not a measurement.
{"formula": "MgCd5Cl12", "space_group": "C2/m", "property": "orbital make-up of the electronic states", "method": {"name": "r²SCAN+rVV10, with Löwdin's projections of the states", "program": "our DFT code", "known_error": "In our tests on 61 crystals, our DFT code and VASP agreed within 0.05 eV on a centre and 1 point on a share nine times in ten, but another choice of orbitals often changes a share by 10 to 60% of itself, and typically moves a centre by 0.1 eV, or by 0.3 for an early metal's d and 0.7 for a metal's p."}, "notes": ["Our DFT code projects the states on free atoms' orbitals, made orthogonal by Löwdin's method, and our own script averages over energy, so counts and shares are approximate.", "A shell's centre is the mean energy of the middle 80% of its filled states, over all its element's atoms, and its marks are the means around their 10% and 90% points. Its count includes its share of the bonds, so a formally empty shell has one too.", "In our tests against measurement (in arXiv:1505.05245 and arXiv:2007.11150), r²SCAN put the d states of Zn and Cd 1.6 to 3.2 eV too high.", "Energies are from the valence-band top, and states are counted down to −17 eV. A shell may have gaps between its marks, so its centre is a mean and needn't be a level. Weight in a distant band can pull a mark far out, and the centre too.", "The shares of the highest filled and the lowest empty state are means over any states that are degenerate with them. Those within 0.3 eV can differ, since a flatter band nearby can outweigh that state.", "The remaining notes are on the crystal's structure and ground state.", "The gap of a halide in r²SCAN+rVV10 is typically 25 to 35% too narrow, by our tests."], "caution": "Some of these results are doubtful; see the notes after them.", "structure": {"cell": {"a": 6.577, "b": 11.391, "c": 11.857, "beta": 79.35}, "sites": [["Mg", "2a", 0, 0, 0], ["Cd", "2d", 0, 0.5, 0.5], ["Cd", "4g", 0, 0.3333, 0], ["Cd", "4h", 0, 0.1667, 0.5], ["Cl", "4i", 0.2087, 0, 0.3753], ["Cl", "4i", 0.3595, 0, 0.8799], ["Cl", "8j", 0.1197, 0.1597, 0.1201], ["Cl", "8j", 0.2081, 0.3331, 0.3751]], "relaxed_in": "r²SCAN+rVV10", "starting_structure": "a calculated one from the Alexandria database"}, "values": {"filled_shells": {"Cd 4d": {"electrons_per_atom": 10.0, "centre_eV": -6.35, "lower_mark_eV": -6.6, "upper_mark_eV": -5.8}, "Cl 3p": {"electrons_per_atom": 5.7, "centre_eV": -1.37, "lower_mark_eV": -3.2, "upper_mark_eV": -0.2}}, "shares_within_0.3_eV_of_the_valence_band_top_percent": {"Cl 3p": 94, "Cd 4d": 5, "the rest": 1}, "shares_within_0.3_eV_of_the_conduction_band_bottom_percent": {"Cl 3p": 19, "the rest": 81}, "shares_of_the_highest_filled_state_percent": {"Cl 3p": 95, "Cd 4d": 4}, "shares_of_the_lowest_empty_state_percent": {"Cl 3p": 16, "the rest": 84}}, "ground_state": {"method": "r²SCAN+rVV10", "program": "our DFT code", "energy_above_hull_meV_per_atom": 4, "magnetic_order": "none"}, "notes_on_the_results": {"notes": ["The rest of the states lies in shells that aren't named, such as most elements' outer s, or in no orbital, as between the atoms. At the conduction-band bottom it is so large that the named shells are a poor description. Most metals' empty p shells aren't projected on, so their neighbours' counts and shares take in part of that weight."]}, "run_times": {"this_property": ["Our DFT code, r²SCAN+rVV10 single point with density of states (18 atoms, 75 k-points, 500-point k-mesh for the density of states): 82 s on 16 vCPUs (Intel Xeon)."]}}